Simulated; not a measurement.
{"series": "RhCp(CO)2* → Rh(CO)2* + (Cp)* (Cp is cyclopentadienyl, C5H5), on the clean faces of conductors", "what_changes": "the face", "about": "These values are gathered from the members' own records, and the series may have further members that aren't given here. A pair of members is compared in the methods that have both. The methods disagree on it if two put it in opposite orders, each by more than any stated margin, and it's otherwise too close to tell if one is within that margin. Signs are counted likewise. A percentage is null where the mean size is within the margin. Agreement between methods doesn't show that they're right.", "quantities": [{"quantity": "the reaction's energy, in eV", "methods_and_checks": ["Plane-wave PAW DFT. rev-vdW-DF2 made the structures and vibrations, from starts that learned potentials proposed, and r²SCAN+rVV10, optB88-vdW and RPBE are single points on those structures. optB88-vdW is close kin to rev-vdW-DF2, so their agreement shows little, and RPBE has no dispersion, so it binds large fragments too weakly. A star marks what is adsorbed. Each fragment is alone in its cell on a clean face, where a film that grows is crowded and rough. Energies are electronic, with no zero-point energy unless they say so. Against 9 binding energies of H, O and small molecules on Ru, Rh and Ir, derived from measurements, the mean absolute error was 0.33 eV (29% of the mean size) in rev-vdW-DF2, 0.49 (43%) in r²SCAN+rVV10, 0.33 (29%) in optB88-vdW and 0.29 (25%) in RPBE. In rev-vdW-DF2, all of them were too strong. RPBE's error is mostly that of NH₃ and two alkanes, which it binds too weakly or not at all. In rev-vdW-DF2, 7 differences between them of over 0.2 eV (0.61 on average) were 25% off, and 100% had the right sign. So rev-vdW-DF2 missed our pass mark (0.2 eV and 25%, with differences under 50% off and 85% right in sign). Trends between faces are barely tested. No measured case had a halogen, a precursor or a large ligand, or was on Mo or a compound. In all 26 whole reactions that were checked against tabulated enthalpies (of metal halides, carbonyls and RuO₄), all four methods put the way from the gaseous precursor to the film too far uphill, by a mean 1.6 to 1.9 eV a molecule (47% to 57% of the mean size). Their spread doesn't show this error, and how it's shared among the steps is unknown."], "members": [{"member": "MnP-type RhSi(011)", "rev-vdW-DF2": -0.95, "r²SCAN+rVV10": -0.96, "optB88-vdW": -0.94, "RPBE": -0.89}, {"member": "Rh(100)", "note": "RhCp(CO)2* has a ring that lies on the slab, and holds its Rh by only one carbon, so it's well on the way to splitting.", "rev-vdW-DF2": -0.82, "r²SCAN+rVV10": -0.84, "optB88-vdW": -0.89, "RPBE": -1.09}, {"member": "Rh(111)", "note": "Rh(CO)2* has a ligand that touches its Rh only by another atom than the usual C, which is 2.59 Å away.", "rev-vdW-DF2": -0.84, "r²SCAN+rVV10": -1.05, "optB88-vdW": -0.68, "RPBE": -0.24}, {"member": "Rh(211)", "note": "RhCp(CO)2* is 0.55 eV higher in rev-vdW-DF2 in the lowest pose found with no bond past the usual limit.", "rev-vdW-DF2": -0.16, "r²SCAN+rVV10": -0.19, "optB88-vdW": -0.18, "RPBE": -0.25}, {"member": "RhAl(110)", "rev-vdW-DF2": -0.41, "r²SCAN+rVV10": -0.38, "optB88-vdW": -0.38, "RPBE": -0.19}], "agreement": {"margin": 0.05, "all methods but RPBE": {"on_each_member's_sign": {"agree": 5, "disagree": 0}, "on_each_pair's_order": {"agree": 7, "disagree": 2, "too_close_to_tell": 1}}, "all methods": {"on_each_member's_sign": {"agree": 5, "disagree": 0}, "on_each_pair's_order": {"agree": 4, "disagree": 4, "too_close_to_tell": 2}}, "r²SCAN+rVV10 against rev-vdW-DF2": {"on_each_member's_sign": {"agree": 5, "disagree": 0}, "on_each_pair's_order": {"agree": 8, "disagree": 1, "too_close_to_tell": 1}, "mean_difference": -0.048, "mean_absolute_difference_as_percent_of_the_mean_size": 9.4, "mean_absolute_difference_in_changes_between_members_as_percent_of_their_mean_size": 24.9}, "optB88-vdW against rev-vdW-DF2": {"on_each_member's_sign": {"agree": 5, "disagree": 0}, "on_each_pair's_order": {"agree": 8, "disagree": 0, "too_close_to_tell": 2}, "mean_difference": 0.022, "mean_absolute_difference_as_percent_of_the_mean_size": 9.1, "mean_absolute_difference_in_changes_between_members_as_percent_of_their_mean_size": 25.4}, "RPBE against rev-vdW-DF2": {"on_each_member's_sign": {"agree": 5, "disagree": 0}, "on_each_pair's_order": {"agree": 5, "disagree": 2, "too_close_to_tell": 3}, "mean_difference": 0.104, "mean_absolute_difference_as_percent_of_the_mean_size": 39.0, "mean_absolute_difference_in_changes_between_members_as_percent_of_their_mean_size": 102.0}}}, {"quantity": "the barrier, as the rise from the reactants to the highest of them, the top and the products, in eV", "methods_and_checks": ["Plane-wave PAW DFT. rev-vdW-DF2 made the structures and vibrations, from starts that learned potentials proposed, and r²SCAN+rVV10, optB88-vdW and RPBE are single points on those structures. optB88-vdW is close kin to rev-vdW-DF2, so their agreement shows little, and RPBE has no dispersion, so it binds large fragments too weakly. A star marks what is adsorbed. Each fragment is alone in its cell on a clean face, where a film that grows is crowded and rough. Energies are electronic, with no zero-point energy unless they say so. Against 15 barriers of small molecules on Ru, Rh, Ir and NiAl, derived from measurements (three are those of functionals that match molecular beams, one of them RPBE), the mean absolute error was 0.41 eV (46% of the mean size) in rev-vdW-DF2, 0.50 (55%) in r²SCAN+rVV10, 0.35 (39%) in optB88-vdW and 0.16 (18%) in RPBE. On average rev-vdW-DF2 put the 7 from the gas 0.56 eV (77%) too low, the 5 splittings on the surface 0.29 eV (31%) too low and the 3 recombinations 0.28 eV (22%) too high. In rev-vdW-DF2, 29 differences between them of over 0.2 eV (0.87 on average) were 58% off, and 86% had the right sign. So rev-vdW-DF2 missed our pass mark (0.2 eV and 25%, with differences under 50% off and 85% right in sign). RPBE met it. Trends between faces are barely tested. No measured case had a halogen, a precursor or a large ligand, or was on Mo or a silicide. In all 26 whole reactions that were checked against tabulated enthalpies (of metal halides, carbonyls and RuO₄), all four methods put the way from the gaseous precursor to the film too far uphill, by a mean 1.6 to 1.9 eV a molecule (47% to 57% of the mean size). Their spread doesn't show this error, and how it's shared among the steps is unknown."]}]}